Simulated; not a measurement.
{"formula": "MnScAlS4", "space_group": "Imma", "property": "band gap and magnetic moments under pressure", "method": {"name": "r²SCAN, from cells of slightly less and more volume with the shape and atoms relaxed, at 0 K", "program": "dft", "known_error": "In our tests of r²SCAN on nine mostly stiff crystals without moments, the gap's dE/d ln V was on average 1.0 eV from the measured one and its dE/dP 7 meV per GPa, though a soft crystal's error per GPa can be many times that, and those tests say nothing of a magnet's slopes."}, "notes": ["The remaining notes are on the crystal's structure and ground state.", "r²SCAN can choose the wrong magnetic order, or give one to a crystal that really has none."], "caution": "The crystal's structure or ground state is in some doubt; see the notes after the results.", "values": {"gap_slope_with_pressure_meV_per_GPa": -33.9, "gap_slope_with_log_volume_eV": 2.9, "least_direct_gap_slope_with_log_volume_eV": 2.9, "log_moment_slope_with_log_volume": 0.15, "hydrostatic_bulk_modulus_GPa": 85.4}, "structure": {"cell": {"a": 7.296, "b": 7.363, "c": 10.388}, "sites": [["Mn", "4c", 0.25, 0.25, 0.25], ["Sc", "4a", 0, 0, 0], ["Al", "4e", 0, 0.25, 0.6325], ["S", "8h", 0, 0.0068, 0.2471], ["S", "8i", 0.2477, 0.25, 0.0001]], "relaxed_in": "r²SCAN", "starting_structure": "a calculated one from the Alexandria database"}, "ground_state": {"method": "r²SCAN", "program": "dft", "energy_above_hull_meV_per_atom": 42, "band_gap_eV": 0.39, "magnetic_order": "antiferromagnetic"}, "notes_on_the_results": {"notes": ["With 1% less and more volume (steps of 0.01 in ln V), and the shape and atoms relaxed, in the same magnetic order, the pressure changes by +0.87 and −0.84 GPa, which is a bulk modulus of 85.4 GPa. Each 1% of volume changes a by 0.33%, b by 0.32% and c by 0.34%.", "The r²SCAN gap changes by −29 meV when squeezed and by +29 meV when stretched, so dE/d ln V is 2.90 eV and dE/dP is −33.9 meV per GPa.", "The gap stays direct, so the least direct gap has nearly the same slope.", "The integral of the spin density's size, which is 0.69 μB per atom, changes by −0.15% when squeezed and by +0.15% when stretched, so d ln m/d ln V is 0.15.", "The remaining notes are on the crystal's structure and ground state.", "Without a U, the gap in r²SCAN of a compound with moments on an open d shell can be several times too narrow."]}, "run_times": {"this_property": ["r²SCAN relaxation in a fixed cell, 6 runs (28 atoms, 72 k-points, spin-polarised): from 26 s (1 step) to 60 s (4 steps) on 16 vCPUs (AMD EPYC), summing to 4.4 min.", "r²SCAN single point with band energies, 3 runs (28 atoms, 72 k-points, bands at 33 k-points, spin-polarised): 32 to 34 s each on 16 vCPUs (AMD EPYC), summing to 99 s.", "Together these used 97 vCPU-minutes."]}}